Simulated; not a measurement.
{"formula": "AgAu6Sn", "space_group": "Amm2", "property": "plasma frequency and Fermi velocity", "method": {"name": "r²SCAN", "program": "The DFT code and BoltzTraP2 26.3.1", "known_error": "In our tests on 28 metals, its plasma frequencies missed the measured ones by 13% in the median and were mostly too high, most of all in the magnets Fe and FeSn, at 1.7 and 2.6 times the measured."}, "notes": ["BoltzTraP2 interpolated the bands from 1535 irreducible k-points. The sums over the Fermi surface are at 300 K, without spin–orbit coupling. The plasma frequency is Drude's, unscreened. All electrons are taken to have one mean free path λ, which isn't calculated. Correlations that make electrons heavier are left out."], "caution": "The crystal's structure or ground state is in some doubt; see the notes after the results.", "values": {"plasma_frequency_eV": 6.67, "rms_fermi_velocity_1e5_m_per_s": 10.2, "resistivity_times_mean_free_path_1e-16_ohm_m2": 11.8, "lowest_plasma_frequency_eV": 6.32, "highest_plasma_frequency_eV": 6.86, "resistivity_times_mean_free_path_along_best_axis_1e-16_ohm_m2": 11.1, "resistivity_times_mean_free_path_along_worst_axis_1e-16_ohm_m2": 13.0}, "structure": {"cell": {"a": 4.273, "b": 8.045, "c": 8.458}, "sites": [["Ag", "2a", 0, 0, 0], ["Au", "2a", 0, 0, 0.4843], ["Au", "2b", 0.5, 0, 0.2388], ["Au", "4d", 0, 0.2509, 0.2406], ["Au", "4e", 0.5, 0.2446, 0.9858], ["Sn", "2b", 0.5, 0, 0.7328]], "relaxed_in": "r²SCAN", "starting_structure": "a calculated one from the Alexandria database"}, "ground_state": {"method": "r²SCAN", "program": "dft", "energy_above_hull_meV_per_atom": 53, "magnetic_order": "none"}, "notes_on_the_results": {"notes": ["The plasma frequency is 6.86 eV along a, 6.82 along b and 6.32 along c, with a root mean square of 6.67. On their own k-mesh, these sums have 0.30 states per eV and atom at the Fermi level.", "The resistivity times λ is 11.1 × 10⁻¹⁶ Ω m² along a, 11.4 along b and 13.0 along c, with a harmonic mean of 11.8.", "The remaining notes are on the crystal's structure and ground state.", "Another structure of this formula, one from Alexandria in space group P-6m2, lies 22 meV per atom below the crystal."]}, "run_times": {"this_property": ["r²SCAN single point with band energies (8 atoms, 300 k-points, bands at 97 k-points): 62 s on 4 vCPUs (Intel Xeon).", "r²SCAN single point with band energies, 7 runs (8 atoms, 300 k-points): from 12 s (bands at 240 k-points) to 55 s (bands at 767 k-points) on 16 vCPUs, summing to 3.7 min.", "BoltzTraP2, band interpolation and Boltzmann transport, 4 runs (8 atoms, 4 bands): from 11 s (584 irreducible k-points) to 29 s (1,535 irreducible k-points) on 4 vCPUs (AMD EPYC), summing to 66 s.", "Together these used 68 vCPU-minutes."]}}